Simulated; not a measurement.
{"formula": "KNa2NiO2", "space_group": "P2_1/c", "property": "band gap", "method": {"name": "HSE06, without phonons or spin–orbit coupling", "program": "dft", "known_error": "In our tests on 44 magnetic insulators of 3d metals, HSE06 missed the measured gap, mostly an edge of absorption, by 0.7 eV on average, and was usually too wide."}, "notes": ["Excitations within a partly filled d shell can absorb light far below this gap.", "Coordinates of k are in the reciprocal axes of the conventional cell.", "The remaining notes are on the crystal's structure and ground state.", "r²SCAN can choose the wrong magnetic order, or give one to a crystal that really has none."], "caution": "The crystal's structure or ground state is in some doubt; see the notes after the results.", "structure": {"cell": {"a": 5.752, "b": 12.409, "c": 6.253, "beta": 117.91}, "sites": [["K", "4e", 0.1227, 0.129, 0.3096], ["Na", "4e", 0.4377, 0.7465, 0.7119], ["Na", "4e", 0.4835, 0.0019, 0.7641], ["Ni", "4e", 0.0026, 0.1233, 0.7611], ["O", "4e", 0.3384, 0.6135, 0.9285], ["O", "4e", 0.3444, 0.1377, 0.9503]], "relaxed_in": "r²SCAN", "starting_structure": "a calculated one from the Materials Project"}, "values": {"band_gap_eV": 3.12, "gap_type": "indirect", "valence_top_at": "zone-boundary point k = (0.5, 0, 0)", "conduction_bottom_at": "Γ", "least_direct_gap_eV": 3.3, "least_direct_gap_at": "Γ", "sizes_of_the_largest_moments_within_atomic_spheres_μB": {"Ni": 0.91}}, "ground_state": {"method": "r²SCAN", "program": "dft", "energy_above_hull_meV_per_atom": 21, "band_gap_eV": 0.92, "magnetic_order": "antiferromagnetic"}, "notes_on_the_results": {"notes": ["The remaining notes are on the crystal's structure and ground state.", "The crystal's relaxation began in space group Cmce with 24 atoms in the primitive cell, and didn't keep that symmetry.", "The pattern of the opposed spins is in doubt, since the order that was lowest in rougher runs seems to lack a change of structure by which the ground state gained."]}, "run_times": {"this_property": ["HSE06 single point with band energies (24 atoms, 24 k-points, bands at 5 k-points, spin-polarised): 3.7 min on 16 vCPUs (AMD EPYC)."]}}